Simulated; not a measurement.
{"material": "amorphous Al₆₀Si₂₁Ge₁₀Y₉ oxide", "family": "silicate glasses and oxynitrides", "design": {"base": "Al", "second": "Si", "second_percent": 21, "third": "Ge", "third_percent": 10, "fourth": "Y", "fourth_percent": 9, "nitrogen": 0}, "nominal_atomic_percent": {"Al": 22.6, "Ge": 3.77, "O": 62.34, "Si": 7.91, "Y": 3.39}, "method": "One cell of this glass, which learned potentials quenched from the melt and DFT then relaxed. One cell's values scatter about the glass's. Springs kept the hot anions from pairing. So fast a quench leaves more disorder than a real glass has, and the composition may really crystallise or unmix. VASP then calculated the cells in r²SCAN+rVV10 at one k-point, without spin. A cell counts as relaxed if no force is over 0.15 eV/Å. A learned potential proposes how the ions follow a strain or a field, and directions in which it slides are pinned. That can leave one cell's modulus a fifth too high. The moduli are Voigt's averages, an upper bound. Neighbours are counted within 1.32 times the cation's usual distance to its three nearest anions, and their means are over the cations. The mean bond length averages each kind of bond's median. The formation energy is from the elements' crystals and molecules, whose runs had their own cutoff and k-meshes, with no correction. The electrons' responses are plain r²SCAN's. The spectrum is of independent electrons on a finer mesh, with the empty bands raised by HSE06's shift. Tauc's line is fitted where α is 30,000 to 200,000 per cm, and no gap is given where it ends well below the cells' lowest transitions. The index is at 633 nm, from ε∞ in a finite field, with that spectrum's dispersion.", "check_against_measurements": {"summary": "Against measurements on dense films and bulk glasses of oxides and oxynitrides, this method's mean error, and its root-mean-square error in a change, were: density 1% low and 5% (45 cases); Young's modulus 18% low and 21% (29 cases); index 1% high and 3% (34 cases); dielectric constant κ 3% low and 37% (76 cases); Tauc gap 13% low and 23% (31 cases, and 1 with no value). Over amorphous materials of all sorts, they were 1% high and 2% for 50 bond lengths, and 1% high and 13% for 53 coordination numbers. No formation energy or thermal conductivity was compared.", "properties": {"density": {"bar": "met", "least_change_taken_as_resolved": "12%"}, "Young's modulus": {"bar": "missed, with an error in a change of 21% (23% among films), against a bar of 11% and 64% for predicting no change", "least_change_taken_as_resolved": "26%"}, "refractive index": {"bar": "missed, with an error in a change of 4.1% among films, against a bar of 3.5% and 19% for predicting no change", "least_change_taken_as_resolved": "7%"}, "dielectric constant κ": {"bar": "missed, with an error in a change of 37% (45% among films), against a bar of 15% and 90% for predicting no change", "least_change_taken_as_resolved": "57%"}, "Tauc gap": {"bar": "missed, with an error in a change of 23%, against a bar of 9% and 39% for predicting no change", "least_change_taken_as_resolved": "26%"}, "mean bond length": {"bar": "missed, with an error in a change of 2.7% among films, against a bar of 2% and 22% for predicting no change", "least_change_taken_as_resolved": "4%"}, "mean coordination number": {"bar": "missed, with an error in a change of 13% (15% among films), against a bar of 10% and 69% for predicting no change", "least_change_taken_as_resolved": "17%"}}}, "atoms_in_the_cell": {"Al": 23, "Ge": 4, "O": 63, "Si": 8, "Y": 3}, "density_g_per_cm3": 3.391, "youngs_modulus_gpa": 138.239, "mean_coordination": 4.605, "mean_bond_length_angstrom": 1.839, "formation_energy_ev_per_atom": -3.037, "static_dielectric_constant": 7.716, "refractive_index": 1.682, "tauc_gap_ev": 4.966, "bulk_modulus_gpa": 105.805, "shear_modulus_gpa": 53.905, "electronic_dielectric_constant": 2.784, "hse06_gap_between_levels_at_gamma_ev": 5.225, "failures": [], "structure_from_the_learned_potential": {"cubic_cell_side_angstrom": 10.586, "positions_angstrom": {"Al": [[5.546, 3.554, 2.234], [5.204, 0.527, 2.586], [5.674, 1.872, 4.952], [10.544, 8.687, 9.014], [0.906, 3.242, 9.81], [8.239, 0.315, 2.156], [1.848, 6.969, 3.471], [0.824, 9.842, 6.466], [3.893, 8.793, 9.276], [7.233, 9.424, 9.621], [5.082, 5.573, 0.242], [9.387, 0.826, 9.775], [1.77, 0.367, 10.208], [9.885, 5.802, 10.131], [7.105, 4.903, 9.015], [3.803, 5.487, 8.359], [3.42, 10.304, 4.936], [2.746, 9.753, 1.796], [10.581, 1.535, 1.595], [4.924, 6.367, 3.447], [8.928, 2.772, 4.214], [3.895, 2.955, 9.811], [6.452, 1.864, 10.415]], "Ge": [[4.98, 0.327, 8.059], [3.435, 2.897, 6.343], [1.015, 4.546, 6.765], [9.954, 6.678, 5.483]], "O": [[8.71, 8.994, 8.589], [0.815, 4.931, 10.131], [6.886, 8.562, 0.478], [7.552, 0.564, 9.668], [5.375, 7.891, 2.715], [3.452, 4.831, 10.168], [9.73, 2.485, 5.83], [1.141, 5.732, 2.384], [7.151, 3.12, 9.306], [0.304, 10.37, 9.422], [1.498, 0.467, 1.391], [7.337, 2.5, 4.958], [2.684, 9.422, 10.446], [6.971, 8.061, 4.653], [5.618, 9.388, 8.866], [0.915, 8.476, 7.575], [3.324, 7.275, 8.681], [9.365, 1.392, 8.05], [2.051, 5.626, 7.567], [1.189, 0.931, 6.834], [5.164, 3.049, 0.562], [3.774, 1.338, 5.591], [7.122, 9.577, 6.574], [4.642, 9.132, 5.635], [6.887, 4.642, 7.047], [6.002, 5.562, 4.565], [8.858, 7.423, 6.612], [1.071, 6.876, 5.104], [9.305, 1.538, 2.985], [6.07, 0.111, 4.255], [9.404, 0.231, 0.885], [2.137, 8.124, 2.16], [6.688, 1.017, 1.561], [3.684, 3.443, 8.011], [10.047, 5.108, 6.258], [2.301, 2.104, 9.924], [9.722, 4.277, 3.674], [4.802, 5.199, 2.066], [3.537, 10.546, 3.226], [9.454, 7.32, 3.955], [9.406, 5.143, 1.245], [0.725, 3.158, 1.898], [4.522, 7.399, 0.312], [2.023, 9.385, 5.309], [8.716, 5.519, 8.971], [5.05, 2.225, 3.261], [6.908, 5.418, 0.354], [1.989, 3.577, 5.641], [5.462, 5.531, 9.069], [10.24, 2.235, 10.438], [0.077, 7.41, 10.185], [0.572, 3.229, 7.944], [4.958, 3.503, 5.643], [3.435, 10.094, 8.0], [7.599, 6.61, 2.495], [4.486, 5.853, 6.701], [8.16, 9.319, 2.814], [3.392, 6.681, 4.225], [9.688, 9.889, 6.142], [4.7, 9.884, 1.274], [4.92, 1.412, 9.453], [7.279, 3.883, 2.403], [5.896, 1.241, 6.881]], "Si": [[8.018, 7.869, 3.417], [6.199, 9.346, 5.225], [10.547, 1.893, 7.072], [7.785, 5.235, 1.7], [0.044, 4.517, 2.374], [5.463, 8.421, 1.225], [8.603, 8.992, 6.885], [5.681, 5.006, 6.016]], "Y": [[7.679, 2.548, 7.186], [2.112, 6.688, 0.288], [2.857, 7.508, 6.392]]}}, "structure_relaxed_by_dft": {"cubic_cell_side_angstrom": 10.568, "positions_angstrom": {"Al": [[5.526, 3.55, 2.229], [5.199, 0.535, 2.583], [5.664, 1.874, 4.95], [10.532, 8.673, 9.0], [0.901, 3.236, 9.785], [8.226, 0.324, 2.154], [1.844, 6.953, 3.472], [0.816, 9.819, 6.436], [3.893, 8.764, 9.271], [7.227, 9.406, 9.596], [5.075, 5.577, 0.239], [9.37, 0.823, 9.758], [1.776, 0.362, 10.186], [9.877, 5.798, 10.113], [7.095, 4.903, 8.999], [3.791, 5.474, 8.346], [3.403, 10.285, 4.922], [2.744, 9.735, 1.792], [10.568, 1.531, 1.596], [4.922, 6.361, 3.445], [8.916, 2.771, 4.216], [3.887, 2.951, 9.797], [6.441, 1.86, 10.399]], "Ge": [[4.965, 0.318, 8.039], [3.422, 2.889, 6.33], [1.004, 4.541, 6.748], [9.925, 6.654, 5.47]], "O": [[8.703, 8.981, 8.574], [0.818, 4.921, 10.122], [6.894, 8.545, 0.473], [7.536, 0.566, 9.642], [5.375, 7.882, 2.709], [3.453, 4.823, 10.155], [9.733, 2.475, 5.807], [1.138, 5.726, 2.382], [7.145, 3.12, 9.299], [0.308, 10.352, 9.407], [1.497, 0.465, 1.389], [7.328, 2.499, 4.958], [2.689, 9.405, 10.44], [6.957, 8.047, 4.65], [5.608, 9.363, 8.856], [0.903, 8.457, 7.551], [3.307, 7.255, 8.674], [9.352, 1.382, 8.036], [2.046, 5.611, 7.559], [1.197, 0.917, 6.819], [5.149, 3.038, 0.563], [3.771, 1.333, 5.573], [7.1, 9.562, 6.574], [4.624, 9.119, 5.628], [6.876, 4.634, 7.043], [6.005, 5.554, 4.555], [8.826, 7.404, 6.598], [1.068, 6.827, 5.101], [9.292, 1.536, 2.985], [6.057, 0.113, 4.246], [9.387, 0.228, 0.882], [2.143, 8.107, 2.164], [6.68, 1.023, 1.551], [3.682, 3.441, 8.001], [10.003, 5.09, 6.268], [2.294, 2.098, 9.908], [9.69, 4.288, 3.677], [4.799, 5.2, 2.06], [3.536, 10.529, 3.214], [9.446, 7.329, 3.947], [9.396, 5.129, 1.242], [0.725, 3.149, 1.913], [4.524, 7.403, 0.301], [2.006, 9.359, 5.271], [8.701, 5.529, 8.957], [5.045, 2.225, 3.259], [6.898, 5.413, 0.35], [1.982, 3.576, 5.616], [5.455, 5.53, 9.05], [10.218, 2.236, 10.423], [0.078, 7.403, 10.176], [0.578, 3.214, 7.932], [4.948, 3.5, 5.638], [3.417, 10.064, 7.993], [7.593, 6.595, 2.495], [4.479, 5.851, 6.692], [8.129, 9.314, 2.806], [3.392, 6.67, 4.221], [9.663, 9.871, 6.112], [4.708, 9.879, 1.269], [4.911, 1.409, 9.434], [7.263, 3.867, 2.391], [5.884, 1.24, 6.862]], "Si": [[8.002, 7.861, 3.411], [6.182, 9.333, 5.222], [10.536, 1.882, 7.056], [7.775, 5.222, 1.698], [0.042, 4.513, 2.376], [5.469, 8.417, 1.22], [8.583, 8.974, 6.872], [5.674, 5.0, 6.007]], "Y": [[7.662, 2.541, 7.185], [2.11, 6.682, 0.291], [2.854, 7.489, 6.385]]}}, "run_times": ["melt and quench on the learned potential PET-MAD-S 1.6 (with VASP's single points, to correct its pressure), 6 runs (98 to 101 atoms): 6,228 to 6,896 s each on 4 vCPUs (AMD EPYC).", "r²SCAN+rVV10 relaxation in VASP, 6 runs (98 to 101 atoms): 314 to 759 s each on 16 vCPUs (AMD EPYC, Intel Xeon).", "r²SCAN response to a field in VASP, 4 runs (98 to 101 atoms): 580 to 1,502 s each on 16 vCPUs (AMD EPYC, Intel Xeon).", "r²SCAN+rVV10 force constants in VASP, 4 runs (98 to 101 atoms): 905 to 1,277 s each on 16 vCPUs (AMD EPYC, Intel Xeon).", "r²SCAN+rVV10 elastic constants in VASP, 6 runs (98 to 101 atoms): 1,300 to 1,836 s each on 16 vCPUs (AMD EPYC, Intel Xeon).", "HSE06 levels in VASP, 4 runs (98 to 101 atoms): 140 to 209 s each on 16 vCPUs (AMD EPYC, Intel Xeon).", "r²SCAN optical spectrum in VASP, 4 runs (98 to 101 atoms): 367 to 1,618 s each on 16 vCPUs (AMD EPYC, Intel Xeon)."]}